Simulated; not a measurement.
{"formula": "Ti2W3Si4", "space_group": "P2_1/c", "property": "electric field gradients and quadrupole couplings", "method": {"name": "r²SCAN", "program": "dft", "known_error": "In our tests on 74 crystals, 83 quadrupole couplings of various elements lay typically 10% from the measured ones, and within 25% four times in five, though small ones can be far off."}, "notes": ["The gradients are for atoms at rest. Vzz is the tensor's principal value of largest size. A coupling is the size of eQVzz/h, for the isotope's tabulated quadrupole moment Q (Stone, IAEA, INDC(NDS)-0833, 2021). A site's number counts its element's sites in the structure's order.", "Spin–orbit coupling is left out, which can move the gradients at and beside W. In our tests it moved some heavy elements' by next to nothing, and Bi's in Bi₂Se₃ by over half.", "We haven't compared a gradient at W1 and W2 with measurement, so the known error doesn't cover it."], "caution": "Some of these results are doubtful; see the notes after them.", "values": {"sites": {"Ti": {"Vzz_1e21_V_per_m2": 1.14, "asymmetry": 0.3, "Vzz_axis": "at 88° to its shortest bond (to Si)", "isotope": "49Ti", "quadrupole_coupling_size_MHz": 6.81, "highest_NQR_line_MHz": 1.45}, "W1": {"Vzz_1e21_V_per_m2": 14.9, "asymmetry": 0.19}, "W2": {"Vzz_1e21_V_per_m2": 13.1, "asymmetry": 0.8}, "Si1": {"Vzz_1e21_V_per_m2": 2.44, "asymmetry": 0.88}, "Si2": {"Vzz_1e21_V_per_m2": -3.86, "asymmetry": 0.25}}}, "structure": {"cell": {"a": 6.553, "b": 6.652, "c": 6.422, "beta": 109.26}, "sites": [["Ti", "4e", 0.3117, 0.1648, 0.4401], ["W", "2a", 0, 0, 0], ["W", "4e", 0.2544, 0.6696, 0.2519], ["Si", "4e", -0.0126, 0.6322, 0.8677], ["Si", "4e", 0.4198, 0.5353, 0.6457]], "relaxed_in": "r²SCAN", "starting_structure": "a guess, made by putting other elements into a known structure and scaling its cell"}, "ground_state": {"method": "r²SCAN", "program": "dft", "energy_above_hull_meV_per_atom": 75, "magnetic_order": "none"}, "notes_on_the_results": {"notes": ["At W1, W2, Si1 and Si2, a coarser mesh of k-points may change the gradient by up to a quarter, or by 0.04 × 10²¹ V/m² where it is small.", "Where the asymmetry is near 1, Vzz's sign and axis say little."]}, "run_times": {"this_property": ["r²SCAN single point with electric field gradients, 2 runs (18 atoms): 12 s (352 k-points) and 36 s (700 k-points) on 16 vCPUs."]}}